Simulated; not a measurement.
{"property": "capture of carriers at a defect's level", "host": "α-Al₂O₃", "formula": "Al2O3", "space_group": "R-3c", "defect": "Mg on a site of Al next to Y on a site of Al", "symbol": "Mg_Al–Y_Al", "level": "(+1/0)", "series": ["Capture at the levels of Mg_Al–Y_Al in α-Al₂O₃", "Capture at the (+1/0) level of Mg_Al in α-Al₂O₃, alone and with a neighbouring defect", "Capture at the (+1/0) level of Y_Al in α-Al₂O₃, alone and with a neighbouring defect"], "method": "Every value is calculated by DFT, and not measured, in our plane-wave PAW DFT code. Each is under its method's name: the screened hybrid HSE06; DD-r²SCAN, which is r²SCAN with a share of 1/ε∞ = 0.322 of unscreened exact exchange; the middle-range hybrid HISS; or plain r²SCAN, whose gap is too narrow. The cell has 190 sites, on r²SCAN's lattice, with one mean-value k-point and smooth cutoffs centred on 510 eV (HSE06 and HISS) and 540 eV (DD-r²SCAN and r²SCAN). Each charge's start came from a search of many sites, shapes and spins in r²SCAN and HSE06, on an earlier build. HSE06 relaxed those starts. To find two states that a downhill path joins, one charge's structure is then given the other charge and relaxed. Each method relaxed both states at those spins, and followed each along the line through the minima, with closed shells kept unpolarised. Lower electronic states were searched for at both minima's structures, and not at the other points. The points take a looser SCF tolerance than the default, which moved a test's energy by under 0.2 meV. Where the carrier leaves its orbital on the defect, the difference of the two curves is extended as a straight line. Levels have Kumagai and Oba's correction (Phys. Rev. B 89, 195205), and count from that method's own band edges. The ions beyond the cell are added, as a second vibration that a point charge displaces, to the relaxation energies, Huang–Rhys factors, light, barriers and cross-sections. Cross-sections follow Alkauskas, Yan and Van de Walle (Phys. Rev. B 90, 075202), on each method's anharmonic curves. All take HSE06's electron–phonon coupling with the bands within 26 meV of the edge, uncorrected for the cell's charge, and a point charge's Sommerfeld factor at HSE06's harmonic mean mass. That analysis is by our own code. There is no spin–orbit coupling, dispersion term, vibrational entropy or narrowing of the gap by vibrations.", "lab_check": {"result": "This kind missed most of the marks that were set before it was compared with measurements. Only its levels passed. The figures are HSE06's, mostly for Si, Ge and GaN, and no gate oxide or silicon nitride was checked.", "levels": "Passed in HSE06 and DD-r²SCAN, and missed in the other two. 55 of 57 were found, and missed by 0.13 eV on average (10% of the gap), and by up to 0.67. DD-r²SCAN's missed by 0.13, HISS's by 0.18 and r²SCAN's by 0.28. Differences within a host missed by 0.14 eV, which is 90% of their mean size, though those over 0.2 eV had the right sign in 93% of pairs. The only three in oxides (Ga₂O₃ and ZnO) were all about 0.4 eV too shallow (34 to 71% of their depth). HSE06's gaps of GaN and AlN are 8% too narrow, and the other hybrids' 5 to 16% too wide. Oxides' gaps may be further off.", "relaxation_energies": "Missed. 20 were too large by 0.17 eV on average (53% of the measured mean), as an offset and not a factor, and the other hybrids' were larger still. In GaN about 0.07 eV of that comes from how the measured ones are defined. Changes within a host were good to 28%, and those over 0.1 eV had the right sign in 96% of pairs. Ten phonon energies were 37% too low, largely as they leave out the ions beyond the cell.", "light": "Missed. All 16 energies were too low, by 0.45 eV on average (17%; DD-r²SCAN's missed by 12% and HISS's by 11%) and by up to 1.3 in ZnO, though changes over 0.2 eV within a host all had the right sign. Ten widths in GaN were within 11% on average, but their order was unreliable.", "cross_sections": "Missed badly. 30 of 44 got a value. The 16 that release under three times their relaxation energy were off by a median factor of 10, and by up to 10⁵. The other 14 were off by a median factor of about 6,000, and by up to 10¹⁰ or more, nearly all too low, as were all 7 at attractive centres.", "barriers": "Missed. The cross-sections' own had a value for only 11, which missed by 0.02 eV on average, or as much as their size. Of the 16 classical barriers on the curves, 8 were under 0.1 eV, and the rest were 0.12 to 2.3 eV. So a high barrier or a small cross-section here doesn't show that the real capture is slow."}, "known_error": "A random sample, of 69 levels of 25 defects, was repeated in HSE06 in a cell about twice as large, at one k-point. In gaps over 2 eV the levels moved by 0.3% of the gap on average, the relaxation energies by 1.5% of their mean and the barriers by 5% of theirs. In narrower gaps those were 1.3%, 7% and 27%, the last mostly in a few cases. Cross-sections typically moved under twofold, but at worst by over 10⁵ (in Ge). By the later, fuller set of those repeats, about one in nine distances between the minima, and one in seven Huang–Rhys factors, moved by 10% or more. Searching 26 crossings in all coordinates changed their barriers by about 20% of their mean, and lowered 5 by over 0.1 eV. In a small cell, VASP's HSE06 repeated 172 sums of the two relaxation energies to 0.3% of their mean in the wider gaps, and to 0.5% in the narrower. In one more it ended in another electronic state, and was 55% higher. A barrier that rests on an extended curve is rough. Searching 61 defects again, with three times the random moves, found a lower state at 7 of their 183 stable charges (4%).", "definitions": "Q is the mass-weighted distance along the straight line from the higher charge's minimum (x = 0) to the lower's (x = 1). A charge's relaxation energy is its energy at the other's structure above its own minimum. Its phonon energy is from the cell's curvature along Q about that minimum, and its Huang–Rhys factor counts the phonons in its relaxation. A barrier on the curves is the least classical energy at which the two states meet, with the carrier at its band's edge. Tunnelling or a crossing off the line can make a real activation energy far lower, and a repulsive centre's field adds to it. Marcus's is (released − λ)²/4λ, for the mean relaxation energy λ, where the two are within twofold. A capture is inverted if it releases more than the final charge's relaxation energy. Light's energies are vertical ones, between the level and that band's edge. They're given where they lie in the gap and both charges keep the carrier on the defect, and don't show that it glows. A width is at half height, for a Gaussian. It takes one vibration along the line for all those in the cell, and so is narrower than they would give wherever soft and stiff ones both take part. A cross-section is for direct capture by many phonons alone, into one final structure, and is the coefficient over √(3kT/m), with the density-of-states mass. It leaves out capture through excited or hydrogen-like states, other vibrations, Auger capture and light, so a real one can be far larger. The carrier is taken to be in its band, though many oxides trap holes by themselves. A host's atom between the sites, with an empty site beside it, has sometimes just swung aside by about 1 Å, with its bonds whole. A small v is a vacancy.", "notes_with_values_in_HSE06_unless_they_name_another_method": ["Some of these results are doubtful; see the notes after them."], "band_gap_eV": {"HSE06": 8.11, "DD-r²SCAN": 10.15, "HISS": 9.45, "r²SCAN": 7.15}, "level_above_valence_band_eV": {"HSE06": 0.41, "DD-r²SCAN": 1.47, "HISS": 0.93, "r²SCAN": -0.1}, "distance_between_the_minima_u½Å": {"HSE06": 1.94, "DD-r²SCAN": 2.14, "HISS": 2.13, "r²SCAN": 0.39}, "longest_move_of_an_atom_Å": {"HSE06": 0.19, "DD-r²SCAN": 0.21, "HISS": 0.21, "r²SCAN": 0.02}, "part_of_each_relaxation_energy_from_ions_beyond_the_cell_eV": 0.39, "states": [{"charge": 1, "net_spin_μB": 2, "structure_in_HSE06": "One Mg lies 0.36 Å from a 6-fold site of Al, with 5 O at 1.88 to 2.41 Å. One Y lies 0.37 Å from a 6-fold site of Al, with 8 O at 2.06 to 3.04 Å. Those two atoms are 3.42 Å apart.", "relaxation_is_a_rough_one_from_an_extended_curve_in": "HSE06, DD-r²SCAN, HISS and r²SCAN", "relaxation_energy_eV": {"HSE06": 1.34, "DD-r²SCAN": 1.68, "HISS": 1.66, "r²SCAN": 0.43}, "phonon_energy_meV": {"HSE06": 47, "DD-r²SCAN": 49, "HISS": 49, "r²SCAN": 43}, "Huang_Rhys_factor": {"HSE06": 24.0, "DD-r²SCAN": 30.0, "HISS": 29.0, "r²SCAN": 4.5}}, {"charge": 0, "net_spin_μB": 1, "structure_in_HSE06": "One Mg lies on a 6-fold site of Al, with 6 O at 1.90 to 2.30 Å. One Y lies 0.36 Å from a 6-fold site of Al, with 8 O at 2.07 to 3.05 Å. Those two atoms are 3.34 Å apart.", "relaxation_energy_eV": {"HSE06": 1.64, "DD-r²SCAN": 1.87, "HISS": 1.87, "r²SCAN": 0.45}, "phonon_energy_meV": {"HSE06": 56, "DD-r²SCAN": 55, "HISS": 55, "r²SCAN": 56}, "Huang_Rhys_factor": {"HSE06": 26.0, "DD-r²SCAN": 30.0, "HISS": 30.0, "r²SCAN": 4.7}}], "electron_capture": {"reaction": "Mg_Al–Y_Al(+1) + e⁻ → Mg_Al–Y_Al(0)", "centre": "attractive", "energy_released_eV": {"HSE06": 7.7, "DD-r²SCAN": 8.68, "HISS": 8.52, "r²SCAN": 7.26}, "barrier_rests_on_an_extended_curve_in": "HSE06, DD-r²SCAN, HISS and r²SCAN", "barrier_on_the_curves_eV": {"HSE06": "over 2.5", "DD-r²SCAN": "over 2.5", "HISS": "over 2.5", "r²SCAN": "over 2.5"}, "Marcus's_barrier_eV": {"HSE06": "over 2.5", "DD-r²SCAN": "over 2.5", "HISS": "over 2.5", "r²SCAN": "over 2.5"}, "emitted_light_eV": {"HSE06": 6.06, "DD-r²SCAN": 6.81, "HISS": 6.65, "r²SCAN": 6.8}, "its_width_at_0_K_eV": {"HSE06": 0.75, "DD-r²SCAN": 0.8, "HISS": 0.8, "r²SCAN": 0.51}, "doubts_on_the_cross_section": "In HSE06 the capture releases over three times its relaxation energy, where one vibration gives far too little, and other routes usually take over. An attractive centre often captures much faster through its hydrogen-like states.", "direct_multiphonon_cross_section_at_300_K_cm²": {"HSE06": "under 1e-24", "DD-r²SCAN": "under 1e-24", "HISS": "under 1e-24", "r²SCAN": "under 1e-24"}, "in_HSE06": {"coupling_eV_per_u½Å": 0.0093, "coupling_taken_at": "Mg_Al–Y_Al(+1)", "Sommerfeld_factor_at_300_K": 10.0}}, "hole_capture": {"reaction": "Mg_Al–Y_Al(0) + h⁺ → Mg_Al–Y_Al(+1)", "centre": "neutral", "energy_released_eV": {"HSE06": 0.41, "DD-r²SCAN": 1.47, "HISS": 0.93, "r²SCAN": -0.1}, "barrier_rests_on_an_extended_curve_in": "HSE06, DD-r²SCAN, HISS and r²SCAN", "barrier_on_the_curves_eV": {"DD-r²SCAN": 0.01, "HISS": 0.09}, "Marcus's_barrier_eV": {"HSE06": 0.19, "DD-r²SCAN": 0.01, "HISS": 0.1, "r²SCAN": 0.17}, "absorbed_light_that_frees_the_carrier_eV": {"HSE06": 2.05, "DD-r²SCAN": 3.34, "HISS": 2.8, "r²SCAN": 0.35}, "direct_multiphonon_cross_section_at_300_K_cm²": {"HSE06": 6.4e-17, "DD-r²SCAN": 1.7e-14, "HISS": 1.3e-15, "r²SCAN": 3.2e-18}, "its_range_among_the_hybrids_in_decades": 2.4, "in_HSE06": {"coupling_eV_per_u½Å": 0.046, "coupling_taken_at": "Mg_Al–Y_Al(+1)", "Sommerfeld_factor_at_300_K": 1.0, "coefficient_at_300_K_cm³_per_s": 5.1e-10, "cross_section_cm²": {"150 K": 2.5e-17, "450 K": 1.5e-16}, "its_activation_energy_near_300_K_eV": 0.05}}, "agreement_between_methods": {"the_level_lies": {"in the gap's lower half": "HSE06, DD-r²SCAN and HISS", "outside the gap": "r²SCAN"}, "the_lower_barrier_on_the_curves_is": {"the hole's": "HSE06, DD-r²SCAN, HISS and r²SCAN"}, "the_electron's_capture_is": {"inverted": "HSE06, DD-r²SCAN, HISS and r²SCAN"}, "the_hole's_capture_is": {"not inverted": "HSE06, DD-r²SCAN, HISS and r²SCAN"}, "range_of_λ_among_the_hybrids_as_percent_of_its_mean": 17}, "atoms_in_HSE06": {"orbital_that_takes_the_carrier": "By Löwdin's projections at x = 0.5 and one k-point, which can make like atoms differ, it has 56% on O11 (mostly p) and 16% on O13 (mostly p), and 6% on the half of the atoms that is furthest from the defect.", "bonds_and_near_distances_that_change_most_Å_from_+1_to_0": ["O11–Mg1 2.513 → 2.142", "O11–O13 2.44 → 2.68", "Al1–O11 2.126 → 1.986", "Al2–O12 1.901 → 2.020", "O10–Mg1 2.410 → 2.303", "Al2–O11 1.982 → 1.876", "Al3–O14 1.869 → 1.972"], "columns": "atom | place at x = 0, in Å from the defect's middle | move to x = 1, in Å | moments at x = 0 and 1, in μB | Bader charges likewise", "nearest_atoms": ["Mg1 | 1.14 -0.67 1.09 | 0.07 0.06 -0.17 | 0.01 0.01 | 1.74 1.74", "Y1 | -1.14 0.67 -1.09 | 0.01 0.01 -0.01 | 0.02 0.02 | 2.22 2.21", "O1 | 0.17 -2.17 1.66 | 0.03 0.05 -0.01 | 0.00 0.00 | -1.72 -1.72", "O2 | 2.96 -0.73 1.56 | 0.01 -0.04 0.04 | 0.02 0.00 | -1.71 -1.72", "O3 | 0.38 1.02 1.52 | -0.01 -0.02 0.02 | 0.01 0.00 | -1.71 -1.72", "O4 | 0.07 -0.99 -0.57 | -0.08 -0.04 -0.04 | 0.29 0.26 | -1.41 -1.43", "O5 | -3.14 0.65 -0.58 | 0.00 0.00 0.00 | 0.00 0.00 | -1.65 -1.65", "O6 | -0.34 2.50 -0.56 | 0.00 0.00 0.00 | 0.00 0.00 | -1.65 -1.65", "O7 | -1.97 -0.56 -2.81 | -0.01 0.00 0.00 | 0.00 0.00 | -1.67 -1.67", "O8 | 0.35 0.69 -2.82 | -0.02 0.01 -0.02 | 0.02 0.00 | -1.66 -1.67", "O9 | -1.91 2.06 -2.79 | -0.01 0.01 0.00 | 0.01 0.01 | -1.67 -1.67", "O10 | 2.00 -1.95 -0.77 | 0.00 -0.04 0.01 | 0.56 0.56 | -1.21 -1.21", "O11 | 1.95 0.82 -0.77 | -0.06 -0.15 0.11 | 0.68 0.00 | -1.10 -1.71", "Al1 | 1.25 -0.71 -2.07 | 0.01 0.06 0.07 | 0.01 0.01 | 2.59 2.59", "Al2 | 1.21 2.29 0.34 | 0.04 -0.12 -0.07 | 0.01 0.00 | 2.59 2.59", "Al3 | 3.69 0.77 -1.49 | -0.13 0.00 0.05 | 0.01 0.00 | 2.59 2.59", "O12 | 0.46 3.47 1.61 | 0.01 -0.01 -0.01 | 0.00 0.00 | -1.72 -1.72", "O13 | 2.82 2.00 -2.72 | 0.03 0.02 -0.06 | 0.16 0.00 | -1.59 -1.73", "O14 | 5.04 0.74 -2.78 | -0.02 0.01 0.02 | 0.00 0.00 | -1.73 -1.72"]}, "curves_in_HSE06": {"columns": "x | Q in u½Å | the cell's energy in eV above its own minimum, of Mg_Al–Y_Al(+1) | of Mg_Al–Y_Al(0). Brackets mark a point that the curve leaves out, as one charge's electrons are changing their state there or before it, and a dash one that wasn't obtained.", "points": ["-1.55 | -3.01 | 2.608 | –", "-1.15 | -2.23 | 1.406 | –", "-0.76 | -1.48 | 0.607 | –", "-0.39 | -0.75 | 0.154 | (2.082)", "0.00 | 0.00 | 0.000 | 1.247", "0.25 | 0.49 | 0.060 | 0.727", "0.50 | 0.97 | 0.224 | 0.332", "0.75 | 1.46 | (0.432) | 0.085", "1.00 | 1.94 | (0.514) | 0.000", "1.32 | 2.57 | (0.669) | 0.154", "1.63 | 3.17 | (1.125) | 0.623", "1.92 | 3.74 | (1.917) | 1.432", "2.21 | 4.29 | (3.111) | 2.646"]}, "host_crystal": {"primitive_cell_Å": ["-4.7596 0.0000 0.0000", "2.3798 -4.1219 0.0000", "-2.3798 1.3740 4.3321"], "supercell_matrix": [[-2, -3, -1], [0, 2, -1], [3, 0, -1]], "nearest_image_Å": 12.7, "means_over_directions_in_r²SCAN": {"optical_permittivity": 3.1, "static_permittivity": 10.1, "mean_longitudinal_optical_phonon_meV": 108}, "masses_of_one_band_and_valley_in_HSE06": {"electron": {"density_of_states": 0.38, "harmonic_mean": 0.38}, "hole": {"density_of_states": 2.1, "harmonic_mean": 0.9}}}, "notes_on_the_results": {"notes_with_values_in_HSE06_unless_they_name_another_method": ["In r²SCAN the level lies outside the gap, so one of the two charges would give up its carrier to a band.", "In r²SCAN the carrier's orbital reaches across much of the cell, so its values may depend on the cell's size."]}, "run_times": ["HSE06 relaxation and search for lower electronic states in our DFT code, 3 runs (190 atoms): 27 to 37 s each on one H100.", "HSE06 in our DFT code: both charges' relaxations, the points of both curves, and the searches for lower electronic states (190 atoms): 241 s on one H100.", "HSE06 relaxation of the perfect supercell, and band edges in the primitive cell, in our DFT code (190 atoms): 22 s on one H200.", "HSE06 electron–phonon couplings with the band edges in our DFT code (190 atoms): 82 s on one H100.", "DD-r²SCAN in our DFT code: both charges' relaxations, the points of both curves, and the searches for lower electronic states (190 atoms): 314 s on one H100.", "DD-r²SCAN relaxation of the perfect supercell, and band edges in the primitive cell, in our DFT code (190 atoms): 14 s on one H200.", "HISS in our DFT code: both charges' relaxations, the points of both curves, and the searches for lower electronic states (190 atoms): 351 s on one H100.", "HISS relaxation of the perfect supercell, and band edges in the primitive cell, in our DFT code (190 atoms): 28 s on one H200.", "r²SCAN in our DFT code: both charges' relaxations, the points of both curves, and the searches for lower electronic states (190 atoms): 765 s on 32 vCPUs (Intel Xeon 6975P-C).", "r²SCAN relaxation of the perfect supercell, and band edges in the primitive cell, in our DFT code (190 atoms): 12 s on 32 vCPUs (AMD EPYC)."]}